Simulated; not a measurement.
{"formula": "LaSc5In4", "space_group": "P4/mmm", "property": "magnetic moments under pressure", "method": {"name": "r²SCAN, from cells of slightly less and more volume with the shape and atoms relaxed, at 0 K", "program": "dft", "known_error": "In our tests of r²SCAN on three strongly magnetic metals, the net moment's fall with pressure was within 12% of the measured one in two of them, but three times too small in YFe₂, and in 29 crystals whose d ln m/d ln V was 1 or more, another meta-GGA found no magnetic order in half, and typically differed by a factor of two in the rest."}, "notes": ["The remaining notes are on the crystal's structure and ground state.", "r²SCAN can give a metal moments that are too large, or that the real one lacks, and can choose the wrong order."], "caution": "The crystal's structure or ground state is in some doubt; see the notes after the results.", "values": {"log_moment_slope_with_log_volume": -0.36, "hydrostatic_bulk_modulus_GPa": 58.8}, "structure": {"cell": {"a": 3.356, "c": 21.193}, "sites": [["La", "1a", 0, 0, 0], ["Sc", "1d", 0.5, 0.5, 0.5], ["Sc", "2h", 0.5, 0.5, 0.121], ["Sc", "2h", 0.5, 0.5, 0.3088], ["In", "2g", 0, 0, 0.2132], ["In", "2g", 0, 0, 0.4041]], "relaxed_in": "r²SCAN", "starting_structure": "a calculated one from the Alexandria database"}, "ground_state": {"method": "r²SCAN", "program": "dft", "energy_above_hull_meV_per_atom": 111, "magnetic_order": "ferrimagnetic", "kind_of_order_is_decided_in_this_method": false}, "notes_on_the_results": {"notes": ["With 2% less and more volume (steps of 0.02 in ln V), and the shape and atoms relaxed, in the same magnetic order, the pressure changes by +1.23 and −1.13 GPa, which is a bulk modulus of 58.8 GPa. Each 1% of volume changes a by 0.35% and c by 0.30%.", "The integral of the spin density's size, which is 0.32 μB per atom, changes by +0.61% when squeezed and by −0.84% when stretched, so d ln m/d ln V is −0.36. The net moment changes by −0.014 and +0.016 μB per formula unit.", "The remaining notes are on the crystal's structure and ground state.", "In its magnetic order, a distortion shifts atoms by up to 0.03 Å, which is averaged out in the structure that is given."]}, "run_times": {"this_property": ["r²SCAN relaxation in a fixed cell, 7 runs (10 atoms, 484 k-points, spin-polarised): from 52 s (1 step) to 2.2 min (2 steps) on 16 vCPUs (Intel Xeon), summing to 11 min."]}}